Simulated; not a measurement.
{"film": "amorphous In–Ga oxide (In:Ga = 1:2)", "defect": "one added H", "method": "Plane-wave PAW DFT in VASP 6.6.1, with the potentials In_d, Ga_d_GW, Zn, O and H, at 450 eV, in a periodic amorphous cell of about 72 metal atoms, made self-consistent at the one k-point (¼, ¼, ¼). Each run begins with a rough one in PBEsol, which in a charged cell gives a BRMIX warning, as it starts from neutral atoms. Every run is a single point at a structure that r²SCAN relaxed in our DFT code, in a cell that a learned potential had quenched. A defect's structure is a minimum from a search about one site. It needn't be the lowest there, nor its charge the stable one. The cell has one defect for about 100 O, and a uniform background cancels any charge. Its O are matched to the perfect film's by the least movement, which also names any vacant site, and a distance from the defect is from the nearest of that site and its H. r²SCAN and LAK are meta-GGAs, and HSE06 is a screened hybrid. A quadrupole coupling, as NMR sees it, is C_Q = eQV_zz/h, where V_zz is the largest principal value in size of the electric field gradient at the nucleus, with the atoms at rest and no spin. η is that tensor's asymmetry, from 0 to 1, and near 1 the sign of C_Q means little. Q is 2.85783 for ²H, −25.58 for ¹⁷O, 772 for ¹¹⁵In, 107 for ⁷¹Ga and 122 for ⁶⁷Zn, in mb (Pyykkö, Mol. Phys. 116, 1328, 2018), the last good to 8%. The cores are frozen, so their polarisation is left out. The atoms described are any H, any hydroxyl's O, the nearest metal to any H on metal and, where electrons are trapped, the nearby metal or pair of metals whose spheres gain most s electrons in r²SCAN. Beside an H, those must also match the metals that hold the electrons in our DFT code. If that leaves no O or no metal, the most changed one is added, which is that within 4 Å whose 1s level the defect moves most, up or down. In, Ga and Zn count as bonded to O within 2.65, 2.35 and 2.5 Å, and to H within 2.45, 2.2 and 2.25, and H to O within 1.3.", "film's_making": "The film is modelled by 8 cubic, periodic and stoichiometric cells of 180 atoms, with no surface and no hydrogen of their own. A learned potential cooled each from a melt, at 10 K/ps from 1,900 to 700 K, at no pressure. r²SCAN relaxed the cells to zero pressure, though a cube keeps a shear stress of about 1 GPa, and aged them: it put a vacancy (neutral, and +2) or a proton at each O, or a hydride beside each metal atom, relaxed, undid that and relaxed again, and kept any form that was over 0.04 eV lower with no O–O or metal–metal bond. A wider search can still find lower ones. A sputtered or ALD film isn't made so, and its structure may differ.", "known_errors": "Against PySCF's r²SCAN with all electrons in 11 small molecules, the gradients at In, Ga and Zn were on average 10 to 12% too small with the usual potentials, and 2 to 4% with semicore ones, which free the next s and p shells. With either they were about 4% too small at O, and 3% too large at H. In four cells of amorphous InGaZnO₄, semicore potentials raised In's by 10%, Ga's by 9% and Zn's by 4%. No value here is corrected for that. In five defects' cells with the usual potentials, a cutoff of 600 eV or four k-points moved an element's in r²SCAN by under 1% on average. No larger cell was tried, and no second code has repeated a film.", "lab_check": "Against seven measured couplings of Zn, Ga and O in crystalline oxides and hydroxides, r²SCAN's median miss was 20%, which misses our bar of 15%, LAK's 20% and HSE06's 18%. r²SCAN's were 20 to 26% too small at three Ga, 43% at the one Zn, and up to 17% too large at three O. With semicore potentials, which we tried afterwards, its median miss was 18%. We found none at In or H, or in a film.", "series": "Quadrupole couplings: added H atoms in amorphous In–Ga oxide (In:Ga = 1:2)", "cell": {"name": "cell 8, site 147", "atoms_with_no_defect": "In24 Ga48 O108", "side_Å": 13.18, "film's_density_g/cm³": 5.82}, "charge": "+1", "hydrogen_is": "a hydroxyl", "atoms_within_4_Å_of_the_defect_or_described_below,_by_their_numbers_in_this_cell,_xyz_in_Å": "H 180: 0.00 0.00 0.00; O 136: -0.56 -0.40 -0.69; O 76: 1.49 0.54 1.27; Ga 67: -0.61 -2.25 -0.72; O 142: -0.72 2.41 -0.50; In 13: -0.69 1.10 -2.23; In 21: 2.21 -1.40 0.70; O 102: 0.46 -2.62 0.69; O 138: -1.14 0.77 2.68; In 20: -2.05 1.97 1.00; O 80: 2.50 -0.89 -1.44; O 147: 1.33 1.62 -2.18; Ga 25: 0.65 0.55 2.96; O 84: -3.19 0.78 -0.34; Ga 34: 2.54 2.11 1.22; O 109: -2.37 -2.71 -0.52; Ga 29: 3.03 0.96 -1.83; O 98: -0.21 -0.52 -3.63; O 112: -0.28 -2.99 -2.36; O 118: 1.02 -1.11 3.65; Ga 50: 0.18 3.95 -0.23; O 130: 1.35 3.55 1.23", "nuclei": [{"nucleus": "²H of atom 180", "is": "a hydroxyl's H", "neighbours_(and_how_many_O_each_metal_has)": "nearest O at 0.974 and 2.04 Å; its O has Ga at 1.85 Å (4 O), In at 2.15 Å (6 O)", "C_Q_MHz": {"r²SCAN": 0.264, "LAK": 0.263, "HSE06": 0.265}, "η": {"r²SCAN": 0.09, "LAK": 0.1, "HSE06": 0.09}}, {"nucleus": "¹⁷O of atom 136", "is": "a hydroxyl's O", "neighbours_(and_how_many_O_each_metal_has)": "Ga at 1.85 Å (4 O), In at 2.15 Å (6 O); H at 0.974 Å", "from_the_defect_Å": 0.97, "in_the_perfect_film": "Ga at 1.80 Å (4 O), In at 2.10 Å (5 O), In at 2.31 Å (6 O)", "moved_from_there_Å": 0.3, "in_the_perfect_film_in_r²SCAN": {"C_Q_MHz": 4.82, "η": 0.6}, "C_Q_MHz": {"r²SCAN": 7.05, "LAK": -7.01, "HSE06": 7.23}, "η": {"r²SCAN": 0.94, "LAK": 0.95, "HSE06": 0.9}}, {"nucleus": "⁷¹Ga of atom 67", "is": "the most changed metal within 4 Å", "neighbours": "O at 1.81, 1.83, 1.83 and 1.85 Å; nearest metal Ga at 2.99 Å", "from_the_defect_Å": 2.44, "in_the_perfect_film": "O at 1.80, 1.83, 1.85 and 1.87 Å; nearest metal Ga at 3.02 Å", "moved_from_there_Å": 0.18, "in_the_perfect_film_in_r²SCAN": {"C_Q_MHz": 15.4, "η": 0.5}, "C_Q_MHz": {"r²SCAN": -14.9, "LAK": -14.8, "HSE06": -15.3}, "η": {"r²SCAN": 0.52, "LAK": 0.53, "HSE06": 0.51}}], "other_atoms_within_4_Å": {"columns": "the atom (and its neighbours), its distance from the defect in Å, C_Q in MHz in the perfect film in r²SCAN, the same here in r²SCAN, LAK and HSE06, and η here in r²SCAN", "rows": ["O 76 (InGa2) 2.04 5.36 4.64 4.34 4.83 0.34", "O 142 (In2Ga) 2.56 4.79 5.63 5.22 5.89 0.10", "In 13 (6 O, was 5 O) 2.58 65 178 178 186 0.69", "In 21 (5 O) 2.71 -172 200 196 208 0.67", "O 102 (InGa2) 2.75 6.24 6.30 5.86 6.53 0.11", "O 138 (InGa2) 3.01 5.05 4.63 4.31 4.83 0.64", "In 20 (6 O) 3.02 239 283 281 296 0.82", "O 80 (In2Ga2) 3.02 2.96 3.16 3.01 3.30 0.40", "O 147 (InGa2) 3.02 4.82 4.82 4.47 5.08 0.67", "Ga 25 (4 O) 3.08 -12.1 11.2 11.1 11.7 0.68", "O 84 (In2Ga) 3.30 5.69 5.48 5.18 5.66 0.22", "Ga 34 (4 O) 3.52 -7.1 -8.1 -8.2 -8.4 0.19", "O 109 (InGa2) 3.64 4.77 4.84 4.54 5.02 0.33", "Ga 29 (5 O) 3.66 23.5 22.9 23.2 23.5 0.87", "O 98 (In3Ga) 3.68 2.39 2.21 2.13 2.32 0.49", "O 112 (InGa2) 3.82 5.17 5.12 4.87 5.29 0.47", "O 118 (Ga3) 3.95 4.82 5.02 4.67 5.24 0.14", "Ga 50 (4 O) 3.96 11.8 10.7 10.8 11.1 0.77", "O 130 (Ga3) 3.99 6.09 5.51 5.19 5.69 0.45"]}, "run_times": ["r²SCAN ground state, with core levels and field gradients, in VASP, 2 runs (180 to 181 atoms): 735 to 852 s each on 16 vCPUs (AMD EPYC).", "LAK ground state, with core levels and field gradients, in VASP (181 atoms): 991 s on 16 vCPUs (Intel Xeon).", "HSE06 ground state, with core levels and field gradients, in VASP (181 atoms): 3,460 s on 16 vCPUs (AMD EPYC)."]}